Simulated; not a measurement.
{"material": "amorphous Si₆₈Li₃₂ oxide", "family": "silicate glasses and oxynitrides", "design": {"base": "Si", "second": "Li", "second_percent": 32, "third": null, "third_percent": 0, "fourth": null, "fourth_percent": 0, "nitrogen": 0}, "nominal_atomic_percent": {"Li": 12.7, "O": 60.32, "Si": 26.98}, "method": "One cell of this glass, which learned potentials quenched from the melt and DFT then relaxed. One cell's values scatter about the glass's. Springs kept the hot anions from pairing. So fast a quench leaves more disorder than a real glass has, and the composition may really crystallise or unmix. VASP then calculated the cells in r²SCAN+rVV10 at one k-point, without spin. A cell counts as relaxed if no force is over 0.15 eV/Å. A learned potential proposes how the ions follow a strain or a field, and directions in which it slides are pinned. That can leave one cell's modulus a fifth too high. The moduli are Voigt's averages, an upper bound. Neighbours are counted within 1.32 times the cation's usual distance to its three nearest anions, and their means are over the cations. The mean bond length averages each kind of bond's median. The formation energy is from the elements' crystals and molecules, whose runs had their own cutoff and k-meshes, with no correction. The electrons' responses are plain r²SCAN's. The spectrum is of independent electrons on a finer mesh, with the empty bands raised by HSE06's shift. Tauc's line is fitted where α is 30,000 to 200,000 per cm, and no gap is given where it ends well below the cells' lowest transitions. The index is at 633 nm, from ε∞ in a finite field, with that spectrum's dispersion.", "check_against_measurements": {"summary": "Against measurements on dense films and bulk glasses of oxides and oxynitrides, this method's mean error, and its root-mean-square error in a change, were: density 1% low and 5% (45 cases); Young's modulus 18% low and 21% (29 cases); index 1% high and 3% (34 cases); dielectric constant κ 3% low and 37% (76 cases); Tauc gap 13% low and 23% (31 cases, and 1 with no value). Over amorphous materials of all sorts, they were 1% high and 2% for 50 bond lengths, and 1% high and 13% for 53 coordination numbers. No formation energy or thermal conductivity was compared.", "properties": {"density": {"bar": "met", "least_change_taken_as_resolved": "12%"}, "Young's modulus": {"bar": "missed, with an error in a change of 21% (23% among films), against a bar of 11% and 64% for predicting no change", "least_change_taken_as_resolved": "26%"}, "refractive index": {"bar": "missed, with an error in a change of 4.1% among films, against a bar of 3.5% and 19% for predicting no change", "least_change_taken_as_resolved": "7%"}, "dielectric constant κ": {"bar": "missed, with an error in a change of 37% (45% among films), against a bar of 15% and 90% for predicting no change", "least_change_taken_as_resolved": "57%"}, "Tauc gap": {"bar": "missed, with an error in a change of 23%, against a bar of 9% and 39% for predicting no change", "least_change_taken_as_resolved": "26%"}, "mean bond length": {"bar": "missed, with an error in a change of 2.7% among films, against a bar of 2% and 22% for predicting no change", "least_change_taken_as_resolved": "4%"}, "mean coordination number": {"bar": "missed, with an error in a change of 13% (15% among films), against a bar of 10% and 69% for predicting no change", "least_change_taken_as_resolved": "17%"}}}, "atoms_in_the_cell": {"Li": 14, "O": 61, "Si": 27}, "density_g_per_cm3": 2.235, "youngs_modulus_gpa": 48.94, "mean_coordination": 3.878, "mean_bond_length_angstrom": 1.745, "formation_energy_ev_per_atom": -2.804, "static_dielectric_constant": 5.005, "refractive_index": 1.498, "tauc_gap_ev": 6.868, "bulk_modulus_gpa": 25.168, "shear_modulus_gpa": 20.809, "electronic_dielectric_constant": 2.218, "hse06_gap_between_levels_at_gamma_ev": 6.007, "failures": [], "structure_from_the_learned_potential": {"cubic_cell_side_angstrom": 11.112, "positions_angstrom": {"Li": [[10.87, 5.577, 0.24], [8.707, 7.81, 9.659], [4.663, 9.071, 2.5], [1.747, 0.001, 2.082], [7.433, 3.018, 6.719], [6.512, 8.526, 7.847], [3.895, 5.961, 3.306], [8.784, 0.754, 4.393], [0.314, 10.92, 4.918], [1.223, 1.742, 10.492], [6.076, 8.497, 0.527], [0.147, 1.999, 7.846], [8.825, 2.86, 9.664], [4.763, 5.155, 6.169]], "O": [[9.58, 8.987, 7.496], [3.846, 0.167, 3.303], [8.001, 6.466, 3.023], [3.065, 5.158, 1.927], [0.795, 8.005, 10.252], [3.459, 9.422, 9.298], [2.442, 8.479, 6.724], [4.713, 8.144, 7.182], [1.999, 1.531, 8.147], [1.08, 3.086, 3.613], [6.356, 0.355, 2.518], [1.632, 5.572, 10.716], [8.913, 10.581, 2.691], [10.031, 8.115, 3.147], [5.638, 10.865, 5.208], [8.031, 6.933, 7.708], [8.933, 4.564, 6.898], [3.198, 7.675, 0.108], [0.221, 10.535, 9.783], [10.513, 6.572, 6.812], [9.929, 5.657, 4.482], [5.559, 1.147, 7.356], [9.931, 2.715, 2.419], [8.2, 1.385, 0.974], [6.229, 0.209, 9.73], [2.027, 9.974, 0.404], [0.471, 10.324, 3.202], [5.472, 3.601, 0.776], [2.706, 2.948, 5.849], [4.306, 1.317, 0.944], [8.626, 7.725, 5.318], [6.366, 4.834, 6.972], [7.475, 2.33, 8.6], [7.652, 4.987, 9.34], [0.82, 1.514, 5.78], [10.551, 9.41, 0.954], [7.438, 3.359, 2.531], [7.547, 1.584, 5.533], [8.789, 10.757, 9.827], [0.264, 4.084, 5.995], [6.971, 5.915, 0.695], [10.0, 0.421, 7.708], [0.678, 4.1, 1.242], [3.113, 0.239, 5.914], [5.02, 2.544, 3.136], [2.786, 6.947, 8.773], [9.361, 6.402, 10.738], [10.466, 1.901, 9.715], [3.883, 9.101, 4.622], [7.019, 8.733, 9.617], [2.909, 3.32, 11.049], [8.726, 3.896, 0.288], [1.045, 1.526, 1.373], [7.543, 10.477, 6.987], [4.908, 2.391, 9.622], [4.656, 9.73, 0.72], [7.379, 9.989, 0.648], [5.705, 5.188, 2.934], [3.841, 6.505, 5.172], [9.685, 10.577, 5.316], [5.769, 7.715, 2.233]], "Si": [[7.641, 5.304, 7.74], [2.1, 7.018, 10.238], [9.242, 7.589, 6.807], [7.728, 0.009, 1.718], [8.594, 2.857, 1.54], [9.194, 10.447, 6.792], [8.167, 5.378, 10.842], [3.716, 7.944, 5.777], [4.898, 1.071, 2.428], [2.341, 1.484, 6.632], [4.396, 2.657, 11.112], [0.572, 9.477, 10.933], [5.86, 3.69, 2.351], [0.433, 2.745, 2.14], [10.11, 0.399, 9.342], [3.441, 9.292, 10.975], [10.192, 5.174, 6.018], [4.1, 10.705, 4.829], [3.324, 8.333, 8.106], [6.609, 0.54, 6.254], [10.317, 9.632, 2.577], [9.167, 7.021, 3.949], [2.211, 4.551, 0.792], [7.305, 10.206, 10.127], [6.107, 1.582, 8.849], [1.196, 3.015, 5.189], [6.602, 6.402, 2.225]]}}, "structure_relaxed_by_dft": {"cubic_cell_side_angstrom": 11.081, "positions_angstrom": {"Li": [[10.816, 5.503, 0.254], [8.721, 7.832, 9.633], [4.642, 9.085, 2.491], [1.794, 0.011, 2.093], [7.414, 3.0, 6.648], [6.499, 8.511, 7.789], [3.894, 6.008, 3.272], [8.783, 0.731, 4.376], [0.362, 10.842, 4.981], [1.259, 1.687, 10.344], [6.055, 8.413, 0.495], [0.096, 2.011, 7.78], [8.766, 2.947, 9.598], [4.737, 5.103, 6.125]], "O": [[9.556, 8.946, 7.517], [3.813, 0.162, 3.288], [7.975, 6.492, 3.008], [3.077, 5.159, 1.917], [0.784, 8.046, 10.216], [3.447, 9.427, 9.254], [2.385, 8.471, 6.692], [4.671, 8.132, 7.131], [1.981, 1.522, 8.173], [1.131, 2.983, 3.581], [6.328, 0.347, 2.514], [1.599, 5.593, 10.704], [8.897, 10.575, 2.707], [10.025, 8.119, 3.157], [5.596, 10.783, 5.194], [8.021, 6.888, 7.708], [8.927, 4.54, 6.864], [3.19, 7.682, 0.099], [0.231, 10.6, 9.786], [10.508, 6.546, 6.799], [9.915, 5.656, 4.452], [5.52, 1.095, 7.341], [9.925, 2.667, 2.416], [8.167, 1.377, 0.961], [6.218, 0.22, 9.735], [2.045, 9.98, 0.411], [0.503, 10.325, 3.233], [5.484, 3.578, 0.79], [2.725, 2.91, 5.845], [4.271, 1.325, 0.938], [8.602, 7.703, 5.324], [6.354, 4.795, 6.95], [7.453, 2.306, 8.531], [7.669, 4.926, 9.323], [0.808, 1.508, 5.81], [10.537, 9.441, 0.975], [7.432, 3.333, 2.556], [7.51, 1.536, 5.496], [8.765, 10.693, 9.799], [0.296, 4.08, 5.932], [6.936, 5.911, 0.693], [9.953, 0.425, 7.687], [0.691, 4.08, 1.254], [3.077, 0.213, 5.913], [4.996, 2.53, 3.148], [2.756, 6.946, 8.742], [9.338, 6.406, 10.716], [10.387, 1.959, 9.661], [3.814, 9.058, 4.576], [6.971, 8.692, 9.594], [2.917, 3.352, 10.994], [8.719, 3.907, 0.324], [1.048, 1.49, 1.295], [7.511, 10.407, 6.969], [4.905, 2.398, 9.587], [4.68, 9.727, 0.694], [7.378, 9.931, 0.666], [5.702, 5.167, 2.958], [3.776, 6.461, 5.156], [9.673, 10.502, 5.313], [5.7, 7.684, 2.245]], "Si": [[7.632, 5.262, 7.723], [2.072, 7.034, 10.21], [9.226, 7.552, 6.81], [7.706, 0.004, 1.721], [8.581, 2.838, 1.549], [9.168, 10.395, 6.789], [8.146, 5.375, 10.826], [3.654, 7.91, 5.742], [4.872, 1.067, 2.417], [2.334, 1.468, 6.655], [4.389, 2.667, 11.077], [0.579, 9.515, 10.913], [5.854, 3.671, 2.372], [0.454, 2.694, 2.106], [10.048, 0.44, 9.325], [3.449, 9.296, 10.933], [10.185, 5.158, 5.983], [4.055, 10.654, 4.814], [3.289, 8.332, 8.067], [6.572, 0.497, 6.231], [10.31, 9.641, 2.601], [9.147, 7.025, 3.939], [2.209, 4.561, 0.787], [7.275, 10.162, 10.117], [6.086, 1.566, 8.818], [1.221, 2.981, 5.161], [6.569, 6.389, 2.23]]}}, "run_times": ["melt and quench on the learned potential PET-MAD-S 1.6 (with VASP's single points, to correct its pressure), 5 runs (96 to 102 atoms): 5,143 to 7,327 s each on 4 vCPUs (AMD EPYC).", "r²SCAN+rVV10 relaxation in VASP, 6 runs (96 to 102 atoms): 245 to 696 s each on 16 vCPUs (AMD EPYC, Intel Xeon).", "r²SCAN response to a field in VASP, 4 runs (96 to 102 atoms): 446 to 2,054 s each on 16 vCPUs (AMD EPYC, Intel Xeon).", "r²SCAN response to a field in VASP (again, by damped steps, as the Born charges had missed their sum rule), 2 runs (99 to 102 atoms): 1,324 to 2,171 s each on 16 vCPUs (AMD EPYC).", "r²SCAN+rVV10 force constants in VASP, 4 runs (96 to 102 atoms): 431 to 564 s each on 16 vCPUs (AMD EPYC).", "r²SCAN+rVV10 elastic constants in VASP, 6 runs (96 to 102 atoms): 497 to 1,005 s each on 16 vCPUs (AMD EPYC, Intel Xeon).", "HSE06 levels in VASP, 4 runs (96 to 102 atoms): 65 to 155 s each on 16 vCPUs (AMD EPYC, Intel Xeon).", "r²SCAN optical spectrum in VASP, 4 runs (96 to 102 atoms): 316 to 636 s each on 16 vCPUs (AMD EPYC, Intel Xeon).", "melt and quench on the learned potential PET-MAD-S 1.6 (96 atoms): 3,851 s on 4 vCPUs (Intel Xeon)."]}